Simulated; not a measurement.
{"material": "amorphous SiO₂/largely crystalline HfO₂ with an oxide layer of 50% Sc and 50% Te", "family": "dipole layers between amorphous silica and largely crystalline hafnia", "design": {"dopant": "Sc", "codopant": "Te", "share": 50}, "added_cations_1e14_per_cm2": {"Sc": 3.63, "Te": 3.63}, "method": "Learned potentials made this structure. NEP89 quenched the two films, and PET-MAD relaxed them, and then, with every mass set to 25 u, melted the middle of the stack at 5000 K, held it at 3200 K for 4.5 ps, cooled it to 1400 K in 9 ps and then to 100 K, and relaxed it. r²SCAN at 500 eV (PAW, Γ point, dipole correction) then relaxed it for up to 12 steps, towards 0.12 eV/Å. Atoms tagged 0 stayed where the potentials put them, and those tagged 2 moved as one body. The undoped stacks' and crystalline oxides' values were calculated beforehand in the DFT code, with the same PAW files. A threshold shift is the vacuum step of a blank, which is the same stack with a layer of HfO₂, less this stack's.", "check_against_measurements": "This method missed its check: for six elements, differences between mean shifts were 0.32 V off, where 0.25 was allowed and predicting no change gives 0.44. That supports a large change's direction, and not its size. The other quantities are unchecked. Measured with Sc alone, in other stacks: −0.05 V for a whole film of its oxide, with fixed charge taken out (Adachi et al., ECS Transactions 11(4), 157, 2007). No measured shift was compared for Te.", "limits": "There is no silicon channel, gate metal or fixed charge, and the layer was put at the interface by hand. The potentials have no explicit long-range electrostatics. PET-MAD's energies favour large dipoles more than r²SCAN's do, so it probably exaggerates differences between layers. The slab's free faces can set its gap. The melt's height is fixed by an assumed volume for each oxide, which the added thickness mostly repeats.", "note": "This is one small glass. Its step scatters from glass to glass by 0.6 to 1.2 V, depending on the layer, so only the mean of many is a prediction. A state's shares are as the DFT code divides it among the atoms, and another division would give other shares.", "zero_of_the_shifts": "The blank only adds HfO₂ to HfO₂, which should shift nothing, yet its vacuum step lies 0.26 ± 0.05 V from that of the stack with no layer, for an unknown cause. So the zero of these shifts is unsure by about that much, and those from the blank were mostly more negative than the measured ones.", "threshold_shift_of_all_cells_V": {"mean": -0.511, "standard_error": 0.065, "cells": 126, "mean_from_the_stack_with_no_layer": -0.248}, "r2SCAN": {"vacuum_step_hafnia_less_silica_eV": -0.82, "slab_gap_eV": 2.752, "highest_filled_state_shares": {"Si": 0.0, "O": 0.96, "Hf": 0.04, "Te": 0.0, "Sc": 0.0}, "lowest_empty_state_shares": {"Si": 0.02, "O": 0.46, "Hf": 0.02, "Te": 0.49, "Sc": 0.01}, "threshold_shift_V": -0.421, "largest_force_left_eV_per_angstrom": 0.112, "dopants": {"Sc": {"effective_coordination_number": 4.63, "oxygen_bond_angstrom": 2.06, "share_of_its_oxygens_on_Si": 0.13, "share_of_its_oxygens_on_Hf": 0.6}, "Te": {"effective_coordination_number": 3.33, "oxygen_bond_angstrom": 1.932, "share_of_its_oxygens_on_Si": 0.23, "share_of_its_oxygens_on_Hf": 0.38}}, "Si_O_Si_bridges": 45, "oxygens_on_one_Si": 6, "O_O_bonds": 0}, "structure_from_the_learned_potentials": {"cell_angstrom": [10.5, 10.5, 29.0], "elements": "Si Si O O O O Si Si O Si Si Si O O Si O O O O O Si Si Si O Si Si O O Si Si O Si O O O O O Si Si O O O O O O O O O O O Si O Si O O O Si O O O Si O O O O O O O O Si Si O O O O O Hf Hf Hf O O O Hf O O O O O Hf O Hf O Hf O O O O Hf O O Hf O Hf Hf Hf O O Hf Hf O Hf O O O O O Hf O O O O O Hf Hf Hf O Hf O Hf O O O O O O Hf O O O O O Hf O Hf O O Te O Te O Sc Sc O O Te O Te O O Sc O O O O O Sc", "tags": "1110111010001000001010101001111100010000111001100100101001011110011001011121111112121222212121211222122211121122221211122121211222111122222211211111111111111111111111", "positions_angstrom": [[1.383, 0.609, 11.9], [8.154, 0.999, 9.024], [2.162, 5.813, 9.433], [2.651, 1.291, 7.032], [8.887, 2.579, 20.312], [8.65, 1.205, 12.792], [4.059, 7.944, 12.25], [8.625, 1.405, 5.922], [8.104, 9.315, 12.12], [2.862, 2.906, 6.962], [1.826, 6.92, 8.315], [10.411, 3.842, 5.872], [2.22, 6.688, 15.54], [6.499, 3.457, 7.195], [7.624, 4.631, 7.239], [4.256, 3.054, 6.041], [7.015, 5.874, 6.416], [8.949, 10.359, 5.5], [7.608, 6.722, 12.073], [7.37, 8.236, 5.374], [9.179, 10.499, 11.779], [3.783, 0.12, 7.069], [2.924, 4.418, 9.787], [3.461, 9.398, 6.038], [7.115, 8.159, 11.603], [7.291, 8.768, 8.58], [8.755, 1.414, 7.565], [8.473, 5.074, 13.733], [10.119, 5.181, 13.844], [8.263, 3.834, 9.917], [10.424, 4.66, 15.324], [4.337, 4.82, 12.334], [2.096, 7.242, 5.169], [6.136, 8.044, 7.69], [7.091, 1.838, 5.436], [3.479, 3.857, 13.271], [9.135, 4.276, 6.785], [0.604, 6.722, 5.656], [6.324, 7.329, 6.226], [3.176, 3.6, 8.42], [0.396, 1.855, 11.556], [2.31, 0.965, 13.153], [7.598, 2.392, 9.606], [7.843, 4.937, 8.803], [9.776, 2.42, 5.29], [7.236, 8.057, 10.003], [1.633, 8.386, 9.045], [1.421, 3.504, 6.455], [3.222, 7.095, 7.492], [9.878, 3.775, 10.074], [3.409, 7.758, 6.014], [8.639, 8.682, 7.621], [7.402, 5.202, 12.529], [4.869, 7.239, 5.505], [3.52, 8.528, 10.851], [10.0, 7.893, 5.391], [8.78, 8.806, 5.972], [2.128, 0.148, 10.518], [7.026, 10.352, 8.828], [7.713, 4.19, 11.358], [0.42, 3.427, 11.269], [3.844, 6.365, 12.345], [1.902, 3.656, 10.74], [5.224, 0.85, 6.845], [3.758, 9.966, 8.53], [0.164, 4.22, 12.647], [4.273, 4.497, 10.708], [0.204, 5.249, 5.036], [0.657, 6.54, 7.273], [2.755, 9.396, 9.706], [5.748, 2.313, 6.323], [9.11, 0.368, 10.191], [0.895, 4.352, 18.156], [6.18, 2.521, 20.334], [7.924, 2.502, 23.959], [9.442, 1.714, 18.03], [7.523, 5.957, 18.571], [4.795, 4.17, 19.823], [4.808, 7.677, 19.858], [1.0, 5.956, 20.267], [3.755, 2.442, 19.575], [2.674, 6.007, 23.953], [10.166, 7.834, 19.794], [10.365, 2.505, 23.902], [0.992, 9.512, 20.23], [7.926, 6.001, 23.954], [2.667, 9.506, 23.957], [10.319, 7.758, 21.945], [9.07, 7.754, 23.532], [1.062, 7.704, 18.35], [6.483, 9.502, 22.432], [0.939, 2.594, 20.324], [9.071, 0.751, 23.534], [9.003, 6.061, 19.967], [7.596, 4.249, 22.142], [6.292, 7.686, 18.47], [8.79, 7.732, 18.073], [3.817, 0.754, 23.532], [5.07, 0.752, 21.947], [7.599, 0.75, 22.146], [10.285, 3.231, 16.674], [5.07, 7.752, 21.945], [3.818, 7.755, 23.529], [3.82, 4.254, 23.534], [10.403, 0.928, 19.749], [6.192, 9.473, 20.314], [8.784, 4.219, 18.17], [1.234, 6.007, 22.426], [7.401, 9.396, 18.649], [3.643, 4.532, 17.941], [6.484, 6.001, 22.431], [7.598, 7.754, 22.144], [5.07, 4.253, 21.949], [10.321, 0.754, 21.946], [1.358, 0.75, 18.326], [10.366, 6.006, 23.899], [2.22, 5.958, 18.596], [6.574, 0.786, 18.483], [3.884, 0.416, 17.963], [2.348, 7.758, 22.138], [2.349, 0.757, 22.14], [3.709, 9.412, 19.946], [6.483, 2.5, 22.432], [7.65, 2.526, 18.802], [1.231, 9.507, 22.427], [6.216, 4.066, 18.293], [4.889, 0.713, 19.745], [10.362, 9.507, 23.901], [1.234, 2.506, 22.429], [2.672, 2.506, 23.958], [7.048, 5.716, 16.547], [9.04, 9.676, 19.728], [6.23, 5.879, 20.227], [5.876, 4.848, 12.937], [5.108, 9.502, 23.9], [9.071, 4.251, 23.529], [5.114, 2.502, 23.906], [5.116, 6.006, 23.905], [7.919, 9.503, 23.965], [2.348, 4.256, 22.142], [3.642, 5.935, 20.078], [10.165, 4.24, 19.859], [10.32, 4.252, 21.944], [2.349, 9.506, 18.369], [3.603, 7.549, 18.092], [0.185, 9.983, 12.15], [6.629, 6.899, 15.106], [1.49, 2.433, 16.059], [8.139, 0.84, 14.633], [5.639, 8.385, 12.272], [2.811, 2.437, 14.446], [5.044, 4.38, 16.522], [0.304, 6.65, 13.576], [3.285, 8.461, 13.629], [1.47, 8.011, 14.491], [5.85, 8.468, 15.795], [9.515, 8.847, 16.33], [8.78, 2.387, 15.428], [8.588, 7.66, 15.243], [2.889, 2.155, 17.654], [4.789, 6.063, 15.47], [9.674, 10.214, 14.828], [8.089, 9.986, 16.803], [2.409, 9.207, 16.261], [4.165, 2.673, 15.968], [3.918, 7.864, 16.109]]}, "structure_after_r2SCAN": {"cell_angstrom": [10.5, 10.5, 29.0], "elements": "Si Si O O O O Si Si O Si Si Si O O Si O O O O O Si Si Si O Si Si O O Si Si O Si O O O O O Si Si O O O O O O O O O O O Si O Si O O O Si O O O Si O O O O O O O O Si Si O O O O O Hf Hf Hf O O O Hf O O O O O Hf O Hf O Hf O O O O Hf O O Hf O Hf Hf Hf O O Hf Hf O Hf O O O O O Hf O O O O O Hf Hf Hf O Hf O Hf O O O O O O Hf O O O O O Hf O Hf O O Te O Te O Sc Sc O O Te O Te O O Sc O O O O O Sc", "tags": "1110111010001000001010101001111100010000111001100100101001011110011001011121111112121222212121211222122211121122221211122121211222111122222211211111111111111111111111", "positions_angstrom": [[1.373, 0.594, 11.871], [8.157, 0.991, 9.016], [2.156, 5.814, 9.431], [2.651, 1.291, 7.032], [8.771, 2.6, 20.168], [8.599, 1.197, 12.678], [4.049, 7.964, 12.19], [8.625, 1.405, 5.922], [8.124, 9.271, 12.094], [2.862, 2.906, 6.962], [1.826, 6.92, 8.315], [10.411, 3.842, 5.872], [2.12, 6.742, 15.418], [6.499, 3.457, 7.195], [7.624, 4.631, 7.239], [4.256, 3.054, 6.041], [7.015, 5.874, 6.416], [8.949, 10.359, 5.5], [7.463, 6.69, 12.038], [7.37, 8.236, 5.374], [9.176, 10.467, 11.731], [3.783, 0.12, 7.069], [2.914, 4.417, 9.783], [3.461, 9.398, 6.038], [7.082, 8.161, 11.578], [7.291, 8.768, 8.58], [8.755, 1.414, 7.565], [8.441, 5.084, 13.682], [10.082, 5.217, 13.773], [8.259, 3.817, 9.899], [10.381, 4.731, 15.265], [4.324, 4.809, 12.323], [2.096, 7.242, 5.169], [6.136, 8.044, 7.69], [7.091, 1.838, 5.436], [3.402, 3.884, 13.233], [9.135, 4.276, 6.785], [0.604, 6.722, 5.656], [6.324, 7.329, 6.226], [3.176, 3.6, 8.42], [0.393, 1.844, 11.54], [2.295, 0.934, 13.125], [7.59, 2.376, 9.596], [7.843, 4.937, 8.803], [9.776, 2.42, 5.29], [7.255, 8.044, 9.986], [1.608, 8.395, 9.007], [1.421, 3.504, 6.455], [3.222, 7.095, 7.492], [9.87, 3.743, 10.043], [3.409, 7.758, 6.014], [8.639, 8.682, 7.621], [7.352, 5.166, 12.502], [4.869, 7.239, 5.505], [3.511, 8.463, 10.764], [10.0, 7.893, 5.391], [8.78, 8.806, 5.972], [2.133, 0.128, 10.505], [7.026, 10.352, 8.828], [7.697, 4.173, 11.331], [0.409, 3.413, 11.246], [3.937, 6.38, 12.34], [1.887, 3.644, 10.715], [5.224, 0.85, 6.845], [3.758, 9.966, 8.53], [0.139, 4.214, 12.613], [4.262, 4.496, 10.697], [0.204, 5.249, 5.036], [0.657, 6.54, 7.273], [2.742, 9.383, 9.676], [5.748, 2.313, 6.323], [9.137, 0.338, 10.143], [0.794, 4.363, 18.035], [6.069, 2.556, 20.187], [7.802, 2.528, 23.813], [9.334, 1.742, 17.886], [7.41, 5.987, 18.427], [4.679, 4.205, 19.687], [4.695, 7.707, 19.717], [0.882, 5.987, 20.122], [3.648, 2.468, 19.455], [2.552, 6.033, 23.807], [10.057, 7.854, 19.65], [10.244, 2.531, 23.756], [0.879, 9.53, 20.08], [7.804, 6.027, 23.808], [2.545, 9.532, 23.81], [10.197, 7.784, 21.799], [8.948, 7.78, 23.386], [0.943, 7.722, 18.205], [6.362, 9.528, 22.286], [0.823, 2.62, 20.172], [8.949, 0.777, 23.388], [8.883, 6.093, 19.817], [7.475, 4.275, 21.996], [6.184, 7.719, 18.325], [8.681, 7.762, 17.912], [3.696, 0.779, 23.386], [4.948, 0.778, 21.801], [7.477, 0.776, 22.0], [10.187, 3.255, 16.555], [4.948, 7.777, 21.799], [3.696, 7.781, 23.383], [3.698, 4.28, 23.387], [10.286, 0.956, 19.606], [6.082, 9.5, 20.165], [8.673, 4.243, 18.033], [1.112, 6.033, 22.28], [7.292, 9.428, 18.505], [3.526, 4.554, 17.817], [6.362, 6.027, 22.285], [7.476, 7.779, 21.998], [4.948, 4.278, 21.803], [10.199, 0.779, 21.8], [1.25, 0.777, 18.196], [10.245, 6.032, 23.753], [2.108, 5.982, 18.46], [6.473, 0.81, 18.344], [3.775, 0.443, 17.84], [2.226, 7.783, 21.992], [2.227, 0.782, 21.994], [3.593, 9.438, 19.821], [6.361, 2.525, 22.286], [7.531, 2.559, 18.667], [1.109, 9.533, 22.28], [6.101, 4.098, 18.148], [4.783, 0.736, 19.608], [10.24, 9.533, 23.755], [1.112, 2.531, 22.282], [2.551, 2.532, 23.812], [6.95, 5.752, 16.402], [8.929, 9.701, 19.577], [6.111, 5.902, 20.074], [5.854, 4.729, 12.946], [4.987, 9.528, 23.753], [8.949, 4.276, 23.383], [4.993, 2.528, 23.76], [4.994, 6.032, 23.759], [7.797, 9.528, 23.818], [2.227, 4.281, 21.996], [3.522, 5.968, 19.946], [10.052, 4.265, 19.72], [10.198, 4.277, 21.797], [2.236, 9.533, 18.245], [3.494, 7.582, 17.966], [0.181, 9.965, 12.112], [6.489, 6.917, 14.975], [1.391, 2.454, 15.953], [8.054, 0.874, 14.502], [5.61, 8.479, 12.215], [2.731, 2.445, 14.385], [4.932, 4.398, 16.403], [0.233, 6.685, 13.46], [3.197, 8.488, 13.505], [1.388, 8.064, 14.374], [5.741, 8.498, 15.643], [9.376, 8.835, 16.165], [8.743, 2.416, 15.244], [8.421, 7.707, 15.058], [2.774, 2.19, 17.56], [4.669, 6.102, 15.38], [9.556, 10.242, 14.7], [7.992, 10.008, 16.655], [2.296, 9.238, 16.135], [4.064, 2.682, 15.894], [3.82, 7.913, 15.996]]}, "run_times": ["melt and quench of 2 cells with the learned potential PET-MAD, 64 runs (166 atoms): 2,055 to 4,814 s each on 4 vCPUs (AMD EPYC, Intel Xeon).", "r²SCAN relaxation, 128 runs (166 atoms): 116 to 928 s each on 16 vCPUs (AMD EPYC, Intel Xeon).", "HSE06 single point, 4 runs (166 atoms): 445 to 542 s each on 16 vCPUs (AMD EPYC)."]}